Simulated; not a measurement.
{"formula": "BaAl2O4", "space_group": "P6_3", "property": "core-level binding energy in X-ray photoemission", "of": {"line": "O 1s"}, "method": {"name": "HSE06 without the valence electrons' spin–orbit coupling, with a core electron taken out of one atom in a supercell of 56 atoms, and the valence electrons relaxed (ΔSCF)", "program": "dft", "known_error": "In our tests without moments, this calculation in HSE06 missed 25 measured lines of B to Ti by 0.45 eV on average, mostly on the low side."}, "notes": ["The hole leaves the supercell charged. The DFT code adds 0.76 eV for its periodic images, with the electrons' permittivity of 2.9 that it gives in r²SCAN.", "Counted from the valence band's top, an energy tells as much of that top as of the atom's charge, and a spectrum that is counted from the Fermi level would lie higher.", "The sites of O are numbered as the structure lists them, and a value without a site is the mean over its atoms.", "The energies are the calculation's own, with no measured line to set their scale. In the supercell, the DFT code's search for a lower state of the electrons was off. Satellites, vibrations and surfaces are left out.", "The remaining notes are on the crystal's structure and ground state.", "The gap in r²SCAN is typically 20 to 30% too narrow, by our tests."], "structure": {"cell": {"a": 10.458, "c": 8.789}, "sites": [["Ba", "2a", 0, 0, 0], ["Ba", "6c", 0.0077, 0.5009, 0.0121], ["Al", "2b", "1/3", "2/3", 0.2018], ["Al", "2b", "1/3", "2/3", 0.8009], ["Al", "6c", 0.1539, 0.3281, 0.7048], ["Al", "6c", 0.1552, 0.3311, 0.3181], ["O", "2b", "1/3", "2/3", 1.0013], ["O", "6c", -0.0031, 0.8197, 0.7342], ["O", "6c", -0.0004, 0.3136, 0.8006], ["O", "6c", 0.1112, 0.3212, 0.5114], ["O", "6c", 0.1818, 0.6846, 0.7439], ["O", "6c", 0.1792, 0.5009, 0.2565]], "relaxed_in": "r²SCAN", "starting_structure": "a measured one from the Crystallography Open Database"}, "values": {"binding_energy_from_the_valence_band_top_eV": 526.75, "binding_energy_from_the_valence_band_top_by_site_eV": {"O1": 526.79, "O2": 526.68, "O3": 526.79, "O4": 526.63, "O5": 526.81, "O6": 526.84}, "counted_from": "the valence band's top"}, "ground_state": {"method": "r²SCAN", "program": "dft", "energy_above_hull_meV_per_atom": 0, "magnetic_order": "none"}, "notes_on_the_results": {"notes": ["The same calculation in plain r²SCAN gives a mean of 528.24 eV. Part of that difference is the core's own, and alike in all of the element's crystals."]}, "run_times": {"this_property": ["HSE06 single point (56 atoms, 2×2×2 k-mesh): 21 s on 16 vCPUs (AMD EPYC).", "r²SCAN DFPT permittivity and Born charges with their ground state (56 atoms, 3×3×3 k-mesh, 3×3×3 k-mesh for the density and further k-points of its own for the field's response): 39 s on 16 vCPUs (AMD EPYC).", "pydefect, image-charge correction: 2 s on 4 vCPUs (AMD EPYC).", "HSE06 ΔSCF core-level binding energy from a ground state and a spin-polarised core-hole run (56 atoms, 2×2×2 k-mesh): 14 min on 16 vCPUs (AMD EPYC).", "HSE06 ΔSCF core-level binding energy from a ground state and a spin-polarised core-hole run, 5 runs (56 atoms, 2×2×2 k-mesh): 20 to 32 min each on 32 vCPUs (AMD EPYC), summing to 1.9 h.", "r²SCAN single point (56 atoms, 2×2×2 k-mesh): 11 s on 4 vCPUs (AMD EPYC).", "r²SCAN ΔSCF core-level binding energy from a ground state and a spin-polarised core-hole run, 6 runs (56 atoms, 2×2×2 k-mesh): 30 to 72 s each on 16 vCPUs (AMD EPYC), summing to 4.3 min.", "Together these used 67 vCPU-hours."]}}